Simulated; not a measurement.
{"formula": "Mg4Ta2O9", "space_group": "P-3c1", "property": "point defect", "of": {"defect": "Mg vacancy", "site": ["Mg", "4d", "1/3", "2/3", 0.0162]}, "method": {"name": "r²SCAN supercell at one k-point, searched from several starting structures in PBEsol, corrected for its size, and set against HSE06's band edges, with the energies of the states that are stable or nearly so from a larger supercell of 270 atoms", "program": "VASP 6.6.1, with our DFT code for the band edges and the permittivity, and pydefect 0.10.1 for the correction", "known_error": "This sort of defect wasn't checked systematically, but donors' levels deeper than 0.1 eV were 0.4 eV from measured ones on average, and anion vacancies' 0.6 eV, and localised holes were up to 0.8 eV too deep; formation energies were 0.5 eV off for Schottky and Frenkel pairs, nearly all in halides, and a like calculation of neutral oxygen vacancies was 0.8 eV off; those tests had no larger supercell."}, "notes": ["At a charge of 0 or above, the vacancy's holes can bond the anions around it in many ways. So further starting structures brought those anions together, or moved one towards the empty site. The most promising new structures, if any, were also relaxed in r²SCAN, and count where it finds them clearly lower. A still lower one isn't ruled out.", "The remaining notes are on the crystal's structure and ground state.", "In a wide-gap oxide of Ti, V, Nb, Ta, Mo or W, the gap in r²SCAN is typically 0 to 15% below the measured edge of absorption, by our tests."], "caution": "Some of these results are doubtful; see the notes after them.", "structure": {"cell": {"a": 5.156, "c": 14.03}, "sites": [["Mg", "4d", "1/3", "2/3", 0.0162], ["Mg", "4d", "1/3", "2/3", 0.3094], ["Ta", "4c", 0, 0, 0.1426], ["O", "6f", 0.2885, 0, 0.25], ["O", "12g", 0.0287, 0.3467, 0.9153]], "relaxed_in": "r²SCAN", "starting_structure": "a measured one from the Crystallography Open Database"}, "values": {"host_band_gap_eV": 5.95, "stable_charges": null, "transition_levels": [{"charges": "+2/+1", "above_valence_band_eV": 0.85, "below_conduction_band_eV": 5.11}, {"charges": "+1/0", "above_valence_band_eV": null, "below_conduction_band_eV": null}, {"charges": "0/-1", "above_valence_band_eV": null, "below_conduction_band_eV": null}, {"charges": "-1/-2", "above_valence_band_eV": 1.62, "below_conduction_band_eV": 4.33, "kind": "hole localised at the defect"}], "formation_energy_with_fermi_level_at_valence_band_top_eV": {"+2": 3.22, "+1": 4.07, "0": null, "-1": 5.78, "-2": 7.41}, "formation_energy_with_fermi_level_in_mid_gap_eV": 1.45, "growth_for_these_energies": {"favours_the_defect": "most", "chemical_potentials_from_elements_at_0_K_eV": {"Mg": -4.97}, "in_equilibrium_with": ["O₂ gas at 1000 K and 1 bar", "solid MgTa₂O₆ (structure by analogy)"]}, "opposite_growth": {"chemical_potentials_from_elements_at_0_K_eV": {"Mg": -1.41}, "in_equilibrium_with": ["elemental Ta", "solid MgO from the Materials Project"], "adds_to_formation_energy_eV": 3.56}, "unpaired_electrons": {"+2": 0, "+1": 1, "0": 0, "-1": 1, "-2": 0}, "capture_of_a_carrier": {"charge_before": -1, "captures": "electron", "zero_phonon_line_eV": 4.33, "relaxation_energy_eV": 1.41, "mean_phonon_energy_meV": 59, "huang_rhys_factor": 23.8, "classical_barrier_to_nonradiative_capture_eV": 1.52, "emission_peak_if_radiative_eV": 2.92, "emission_width_at_300_K_eV": 0.75}}, "ground_state": {"method": "r²SCAN", "program": "our DFT code", "energy_above_hull_meV_per_atom": 0, "magnetic_order": "none"}, "notes_on_the_results": {"notes": ["Charges from +4 to −2 were calculated, in a supercell of 120 atoms whose images lie 10.3 Å apart. There, at one mean-value k-point, away from Γ, VASP relaxed 94 defect structures with PBEsol, and then, with r²SCAN, the best at each charge that the defect held. A relaxation stops, often at its first step in the second functional, once it is predicted to gain under 4 meV more in the first or 8 meV in the second, and that gain is counted. One that runs out of steps may have up to 50 meV left. The size correction (after Kumagai and Oba) uses a static permittivity of 11.4 to 12.9 by axis. Each of two sites of Mg had its own search through the charges. The numbers here are for the site Mg1, on which the defect costs least in r²SCAN, to within 0.1 eV, in mid-gap.", "Aligned by the mean electrostatic potential, HSE06's valence-band top lies 0.79 eV below r²SCAN's, and its conduction-band bottom 0.33 eV above r²SCAN's, whose gap is 4.83 eV with the supercell's settings. These values leave out spin–orbit coupling, which narrows the ground state's gap by 0.06 eV. Unless it is said below, a deep level stays put while those edges move, so its depth changes by that edge's shift.", "With r²SCAN, VASP also relaxed the states that are stable or nearly so in a larger supercell, of 270 atoms whose images lie 15.5 Å apart, and corrected them likewise. That changed their energies by +0.12 eV at +2, +0.13 eV at +1, +0.01 eV at 0, −0.02 eV at −1 with the hole trapped and +0.01 eV at −2. The results include those changes, while the structures, the relaxation that follows a capture and any other state's energy are the first cell's. Counting from the valence-band top, the first cell alone gave (+2/+1) at 0.84 eV; (+1/−1) unsettled at 0.93 eV; (−1/−2) at 1.60 eV.", "The charges' crossing (+1/−2) lies 1.11 eV above the valence-band top. At the level (−1/−2) the hole is localised on a pair of O that were 2.80 Å apart. Its energy is taken from the orbital that it empties, in the distorted cell with that orbital filled, since r²SCAN would spread it out, and moves with the valence-band top from r²SCAN to HSE06.", "At a charge of −2, its 6 nearest O (at first 2.07 to 2.15 Å away) move about 0.15 Å outwards. At a charge of +1, with one unpaired electron and 86% of the atoms' spin on two O, one O atom nearby moves 1.0 Å, and then has 1 O at 1.36 Å, while one other O atom moves 0.6 Å. At a charge of +2, one O atom nearby moves 2.0 Å, into the empty site, and then has 2 O at 1.45 to 1.51 Å. At a charge of −1 the defect has the localised hole. It is shared by two O, which close from 2.80 to 2.47 Å and hold 57% and 30% of its orbital.", "At a charge of −1 the defect can capture an electron from the conduction-band bottom, which frees 4.33 eV. The atoms then move, by 3.3 amu^½ Å in mass-weighted distance, and give 1.41 eV to phonons, so the emission peaks at 2.92 eV. Of that relaxation, 0.25 eV is the correction for the cell's size, mostly for the ions' polarisation beyond it. The motion and its forces are only those within the cell. By the forces that set off that motion, the phonons' mean energy is 59 meV, and so the Huang–Rhys factor is 24. That makes the band 0.68 eV wide at half its height in the cold, and 0.75 eV at 300 K. The two states' parabolas cross 1.5 eV up, which is the classical barrier to capture without light. Any error in HSE06's gap passes into these energies. Stiff modes rule the phonons' mean energy, so the Huang–Rhys factor is a lower bound. The electron is taken from its band's edge, though by this method it first traps itself in this crystal, by 0.65 eV, which would lower the zero-phonon line by as much. In our tests in GaN, this method's emission peaks were 0.15 to 0.9 eV too low.", "The levels on the other site are only for information, and are from r²SCAN's energies in the first supercell, counted from HSE06's valence-band top. On Mg2 it costs as much in mid-gap, and has (+3/+2) at 0.59 eV; (+2/−1) unsettled at 0.99 eV; (−1/−2) at 2.28 eV. Another site is within 0.1 eV of the cheapest somewhere in the gap, and its deepest level may differ from the reported site's by over 0.25 eV, so the real crystal may have both sites' levels. So a lower state on another site may have been missed.", "These further numbers aren't settled. A state at a charge of +3 isn't counted, since this method can't put a further, loosely held hole on the same footing as the trapped first one. If it is counted, then by r²SCAN's own states, at +4, +3, +2, +1, 0, −1 and −2, without the trapped one, (+3/+1) lies 0.86 eV above the valence-band top.", "The closed shell at a charge of 0 came out unstable beside a stable open one, from whose structure it wasn't started. So a lower form or spin of it may have been missed, and its energy and levels aren't settled. A separate search, for the crystal's neutral vacancies, which our DFT code relaxed from a learned potential's guesses, found this defect lower without the larger supercell, with a formation energy at the valence-band top of 4.19 eV at a charge of 0, though perhaps on another site. So a stable charge or a level may be missing or wrong here. By this method a hole also traps itself in the perfect crystal, by 0.86 eV, so no more than the rest of its depth binds it to the defect.", "These numbers aren't settled, and are only for information. The charges that came out stable are +2, +1, −1 and −2. With the Fermi level at the valence-band top, the formation energy came out at 5.07 eV at a charge of 0. Counted from the valence-band top, the runs put the level (+1/−1) at 0.86 eV.", "O₂ is taken as no richer than at 1000 K and 1 bar, and all else is at 0 K. With the Fermi level less than 2.25 eV below the conduction-band bottom its energy is below zero, so it would form until it had pushed the Fermi level back.", "By this method, the last hole at a charge of +2 is bound hardly more deeply, if at all, than one that traps itself in the perfect crystal, which gains 0.86 eV with its self-interaction avoided. So it may belong or pass to the host, and that charge may not be stable. Its structure at a charge of 0 isn't described here, and may differ by bonds that are broken or made. Only the nearest neighbours are listed, so longer bonds may be left out. An element's sites are numbered in the order in which the structure lists them. In such a compound of Ta, HSE06's gap may be too wide as well as too narrow, and the levels' depths err with it. The edges' error also passes into the formation energies of charged states, and of those with a shallow or localised carrier."]}, "run_times": {"this_property": ["Our DFT code, HSE06 single point with band energies (30 atoms, 36 k-points, bands at 3 k-points): 1.7 min on 16 vCPUs (AMD EPYC).", "Our DFT code, r²SCAN single point with band energies (30 atoms, 72 k-points, bands at 4 k-points): 19 s on 4 vCPUs (Intel Xeon 6975P-C).", "Our DFT code, r²SCAN DFPT Γ-point phonons, permittivity and Born charges with their ground state (30 atoms, 36 k-points, further k-points of its own for the field's response): 61 s on 16 vCPUs (AMD EPYC).", "pydefect, finite-size charge corrections, 109 runs: 2 to 8 s each on 4 vCPUs, summing to 5.2 min.", "Its runs, timed or not, include those on the perfect crystal, and any on an element, but not those behind its hull of competing phases."]}}